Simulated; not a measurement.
{"formula": "Ca8BiSb5", "space_group": "I-4", "property": "orbital make-up of the electronic states", "method": {"name": "r²SCAN+rVV10, with Löwdin's projections of the states", "program": "our DFT code", "known_error": "In our tests on 61 crystals, our DFT code and VASP agreed within 0.05 eV on a centre and 1 point on a share nine times in ten, but another choice of orbitals often changes a share by 10 to 60% of itself, and typically moves a centre by 0.1 eV, or by 0.3 for an early metal's d and 0.7 for a metal's p."}, "notes": ["Our DFT code projects the states on free atoms' orbitals, made orthogonal by Löwdin's method, and our own script averages over energy, so counts and shares are approximate.", "A shell's centre is the mean energy of the middle 80% of its filled states, over all its element's atoms, and its marks are the means around their 10% and 90% points. Its count includes its share of the bonds, so a formally empty shell has one too.", "Energies are from the Fermi level, and states are counted down to −17 eV. A shell may have gaps between its marks, so its centre is a mean and needn't be a level. Weight in a distant band can pull a mark far out, and the centre too.", "Densities of states are of both spins, and are converged to about 5%, except beside narrow peaks and in dips. Those at the Fermi level are averaged over about 0.1 eV, so beside a steep edge they take in its tail.", "The rest of the states lies in shells that aren't named, such as most elements' outer s, or in no orbital, as between the atoms. Most metals' empty p shells aren't projected on, so their neighbours' counts and shares take in part of that weight.", "The empty d shell of Ca is projected on for the shares, and not for the counts.", "The d shell of Ca is wide enough to take in part of the neighbours' states, so its weight at the Fermi level can be too high.", "These states are calculated without spin–orbit coupling, which would split Bi 6p and Sb 5p."], "caution": "The crystal's structure or ground state is in some doubt; see the notes after the results.", "structure": {"cell": {"a": 9.467, "c": 9.431}, "sites": [["Ca", "8g", 0.0745, 0.1783, 0.3048], ["Ca", "8g", 0.0752, 0.3284, 0.9499], ["Bi", "2a", 0, 0, 0], ["Sb", "2c", 0, 0.5, 0.25], ["Sb", "8g", 0.127, 0.2506, 0.6276]], "relaxed_in": "r²SCAN+rVV10", "starting_structure": "a calculated one from the Alexandria database"}, "values": {"filled_shells": {"Bi 6s": {"electrons_per_atom": 1.8, "centre_eV": -10.06, "lower_mark_eV": -10.1, "upper_mark_eV": -9.0}, "Bi 6p": {"electrons_per_atom": 4.7, "centre_eV": -1.3, "lower_mark_eV": -2.7, "upper_mark_eV": -0.2}, "Sb 5s": {"electrons_per_atom": 1.8, "centre_eV": -8.28, "lower_mark_eV": -8.7, "upper_mark_eV": -7.2}, "Sb 5p": {"electrons_per_atom": 4.8, "centre_eV": -1.34, "lower_mark_eV": -2.7, "upper_mark_eV": -0.3}}, "states_at_the_fermi_level_per_eV_per_atom": 0.69, "mean_states_per_eV_per_atom_in_ranges_from_the_fermi_level": {"−1.5 to 0 eV": 0.92, "−0.3 to 0 eV": 0.68, "0 to 0.3 eV": 0.39, "0 to 1.5 eV": 0.095}, "shares_at_the_fermi_level_percent": {"Sb 5p": 55, "Ca 3d": 24, "Bi 6p": 17, "the rest": 3}, "states_at_the_fermi_level_per_eV_per_atom_of_its_element": {"Ca 3d": 0.3, "Bi 6s": 0.005, "Bi 6p": 1.69, "Sb 5s": 0.006, "Sb 5p": 1.06}}, "ground_state": {"method": "r²SCAN+rVV10", "program": "our DFT code", "energy_above_hull_meV_per_atom": 22, "magnetic_order": "none"}, "notes_on_the_results": {"notes": ["Within 1.5 eV of the Fermi level the density of states, per eV and atom and averaged over about 0.1 eV, is highest (1.30) at −0.45 eV. It stays above half of that from −0.97 to −0.23 eV. Within 1.5 eV of the Fermi level it is lowest (0.000) at +1.35 eV.", "The remaining notes are on the crystal's structure and ground state.", "The ground state's Fermi level lies about 0.7 eV below a gap of about 1.3 eV, with 2 holes between them for every 14 atoms.", "Spin–orbit coupling takes the ground state's density of states at the Fermi level from 0.69 to 0.49 per eV per atom. So large a change may come from a sharp peak, and is then unreliable."]}, "run_times": {"this_property": ["Our DFT code, r²SCAN+rVV10 single point with density of states, 2 runs (14 atoms, 6×6×6 k-mesh, 10×10×10 k-mesh for the density of states): 90 s to 1.7 min each on 16 vCPUs (AMD EPYC).", "Of these, the runs added for the analysis of the shells (methods run: r²SCAN+rVV10) used 28 vCPU-minutes.", "Of these, the runs added for the analysis of the Fermi level (methods run: r²SCAN+rVV10) used 24 vCPU-minutes.", "A calculation may also rest on runs that weren't added for it."]}}